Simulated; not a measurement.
{"formula": "YPt2In5", "space_group": "Immm", "property": "relaxed structure and formation energy", "method": {"name": "r²SCAN", "program": "our DFT code", "known_error": "On alloys and other crystals with few anions or none in our tests, it missed measured formation enthalpies by 0.05 eV per atom and volumes by 1.5% on average. Its competing phases and elements may have used any of our builds. Put on one zero, their energies agreed within 0.13 meV per atom in nine of ten, but about one magnetic run in fifty ended in another state."}, "notes": ["The values with spin–orbit coupling rest on a further run, with no atom moved. All the others leave it out. In our tests on six compounds, our DFT code and VASP differed by 0.01 eV per atom on average in the coupling's effect on the formation energy.", "The hull is built from a list of measured and predicted phases of these elements, in the same method. Most of those were relaxed by a learned potential and then loosely by DFT, which in a few left the potential's cell as it was.", "In our tests the cohesive energies of 22 transition metals missed by 0.4 eV per atom on average, and a compound carries its elements' errors in proportion.", "The states at the Fermi level are averaged over about 0.1 eV.", "A label such as In1 counts that element's sites, in the structure's order.", "The formation energy is relative to hcp Y (ferromagnetic in r²SCAN, unlike the real metal; the moments lower that metal by about 40 meV per Y atom), fcc Pt and tetragonal In.", "Our list of phases has no other structure of this formula, so none was compared."], "structure": {"cell": {"a": 4.185, "b": 8.428, "c": 10.074}, "sites": [["Y", "2a", 0, 0, 0], ["Pt", "4j", 0.5, 0, 0.2257], ["In", "2d", 0.5, 0, 0.5], ["In", "8l", 0, 0.1897, 0.3455]], "relaxed_in": "r²SCAN", "before_relaxation": {"source": "a guess, made by putting other elements into a known structure and scaling its cell", "space_group": "Immm", "cell": {"a": 4.438, "b": 7.732, "c": 10.694}, "sites": [["Y", "2a", 0, 0, 0], ["Pt", "4j", 0.5, 0, 0.2631], ["In", "2d", 0.5, 0, 0.5], ["In", "8l", 0, 0.1885, 0.3451]]}}, "values": {"formation_energy_eV_per_atom": -0.583, "energy_above_hull_meV_per_atom": 109, "cohesive_energy_eV_per_atom": 4.02, "band_gap_eV": 0.0, "states_at_fermi_level_per_eV_per_atom": 0.35, "unenhanced_sommerfeld_coefficient_mJ_per_K2_per_mol_of_atoms": 0.83, "density_g_per_cm3": 9.84, "volume_Å3_per_atom": 22.21, "magnetic_order": "none", "formation_energy_with_spin_orbit_eV_per_atom": -0.571, "band_gap_with_spin_orbit_eV": 0.0, "states_at_fermi_level_with_spin_orbit_per_eV_per_atom": 0.36, "dimensions_of_bonding": 3, "is_polar": false, "nearest_neighbours_Å": {"Pt–In": 2.71, "Y–Pt": 3.09}, "neighbours": {"Y": "4 Pt at 3.09 Å and 8 In at 3.69 Å", "Pt": "7 In (2 at 2.71, 1 at 2.76 and 4 at 2.90 Å) and 2 Y at 3.09 Å", "In1": "2 Pt at 2.76 Å (180° apart) and 8 In at 3.06 Å", "In2": "3 Pt (1 at 2.71 and 2 at 2.90 Å), 6 In at 3.02 to 3.20 Å and 2 Y at 3.69 Å"}, "lowest_mixture_of_other_formulas": [{"formula": "YPt2In7", "space_group": "I4/mmm", "share_of_atoms": 0.417, "formation_energy_eV_per_atom": -0.588, "structure_is_by_analogy": true}, {"formula": "YPtIn2", "space_group": "Cmcm", "share_of_atoms": 0.333, "formation_energy_eV_per_atom": -0.888, "structure_is_by_analogy": true}, {"formula": "PtIn2", "space_group": "Fm-3m", "share_of_atoms": 0.25, "formation_energy_eV_per_atom": -0.608, "structure_is_from": "the Materials Project"}], "energy_above_that_mixture_meV_per_atom": 109}, "notes_on_the_results": {"notes": ["DFT reaches this structure both by itself and after a learned potential has taken the relaxation's first steps. No distortion of lower symmetry was looked for, except any that an order of spins or orbitals brings, so the crystal may be unstable against one.", "No lower state came from starting with parallel spins."]}, "run_times": {"relaxation_and_ground_state": ["The learned potential PET-MAD, first guess at the structure, which DFT may not use (8 atoms): 14 s on 4 vCPUs (AMD EPYC).", "Our DFT code, r²SCAN single point, 6 runs (8 atoms): from 12 s (288 k-points, light settings) to 22 s (288 k-points, spin-polarised, light settings) on 4 vCPUs, summing to 1.7 min.", "Our DFT code, r²SCAN relaxation, 2 runs (8 atoms): 10 s (288 k-points, 5 steps) and 13 s (540 k-points, 4 steps) on 16 vCPUs (AMD EPYC).", "Our DFT code, r²SCAN relaxation, 2 runs (8 atoms, 80 k-points): 7 s (2 steps) and 18 s (6 steps) on 4 vCPUs.", "Our DFT code, r²SCAN single point with band energies (8 atoms, 288 k-points, bands at 192 k-points): 10 s on 16 vCPUs (AMD EPYC).", "Our DFT code, r²SCAN single point with density of states (8 atoms, 135 k-points, 1,080-point k-mesh for the density of states): 11 s on 16 vCPUs (AMD EPYC).", "Our DFT code, r²SCAN+SOC single point with density of states (8 atoms, 135 k-points, 1,080-point k-mesh for the density of states): 16 s on 16 vCPUs (AMD EPYC).", "Together these used 25 vCPU-minutes."]}}